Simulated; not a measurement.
{"formula": "Cs2K5O2Cl3", "space_group": "I4/mmm", "property": "spin–orbit splittings at the band edges", "method": {"name": "r²SCAN with spin–orbit coupling", "program": "dft", "known_error": "In our tests on 11 semiconductors with no atom heavier than tellurium, r²SCAN's split-off energies were typically 5% under the measured ones (in Carrier and Wei, arXiv:cond-mat/0403409), while its gaps are usually too narrow, and its spin splittings have had only one test against measurement (Sakano et al., arXiv:1205.3005)."}, "notes": ["The bands, and so the gap, were made self-consistent with spin–orbit coupling, with no atom moved.", "The crystal has an inversion, which with time reversal keeps every level twofold, so no band's spins are split.", "The remaining notes are on the crystal's structure and ground state.", "The gap in r²SCAN+rVV10 is typically 20 to 30% too narrow, by our tests."], "values": {"r²SCAN_gap_without_the_coupling_eV": 1.67, "r²SCAN_gap_with_the_coupling_eV": 1.66, "valence_top_at": "Γ", "conduction_bottom_at": "Γ", "valence_spin_splitting_meV": 0, "valence_spin_splitting_coefficient_α_eV_Å": 0, "conduction_spin_splitting_meV": 0, "conduction_spin_splitting_coefficient_α_eV_Å": 0}, "structure": {"cell": {"a": 5.119, "c": 27.09}, "sites": [["Cs", "4e", 0, 0, 0.1941], ["K", "2a", 0, 0, 0], ["K", "8g", 0, 0.5, 0.0921], ["O", "4e", 0, 0, 0.0951], ["Cl", "2b", 0, 0, 0.5], ["Cl", "4e", 0, 0, 0.3299]], "relaxed_in": "r²SCAN+rVV10", "starting_structure": "a calculated one from the Alexandria database"}, "ground_state": {"method": "r²SCAN+rVV10", "program": "dft", "energy_above_hull_meV_per_atom": 18, "magnetic_order": "none"}, "notes_on_the_results": {"notes": ["Without the coupling, neither edge is a threefold level that lies clear of the other bands, so no split-off energy is given."]}, "run_times": {"this_property": ["r²SCAN single point, 2 runs (12 atoms): 13 s (25 k-points) and 21 s (100 k-points) on 4 vCPUs (Intel Xeon).", "r²SCAN single point with band energies, 2 runs (12 atoms, 25 k-points): 9 s (bands at 3 k-points) and 18 s (bands at 31 k-points) on 4 vCPUs (Intel Xeon).", "r²SCAN+SOC single point with band energies (12 atoms, 25 k-points, with a search for the band edges over many further k-points): 8 s on 16 vCPUs (AMD EPYC).", "Together these used 6.2 vCPU-minutes."]}}